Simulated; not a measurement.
{"formula": "BiI3", "space_group": "R-3", "property": "phonon spectrum", "method": {"name": "harmonic phonons by finite displacements in r²SCAN+rVV10", "program": "The DFT code for the forces and phonopy 4.13 for the dynamical matrices, with our own scripts for the force constants, their interpolation and the sums", "known_error": "In our tests of r²SCAN on insulators without moments, the highest optical frequency at Γ, without any longitudinal shift, was typically 1.3% from the measured one (91 crystals) and the entropy at 298 K 1.2% (62), with nine in ten within about 6 and 4%, but one soft polar mode was 30% too low. Those tests had phonopy's usual interpolation, and not this one, which hasn't been tested against measurement. It's least sure for the softest sound waves, which it can make too stiff or too soft, and so for the displacements, above all in layers, chains or molecules."}, "notes": ["The force constants are from frozen waves at 4 distinct wavevectors, on a superlattice that is at least 15 Å across.", "The LO–TO splitting is from Born charges and ε∞ found by perturbation theory with r²SCAN.", "The optical frequencies at Γ are without the shift of the longitudinal modes.", "The sums over the modes are given whether or not the crystal survives to each temperature, and leave out anharmonicity and thermal expansion.", "An instability between the calculated wavevectors could be missed, as could a weak one to a uniform strain.", "The Debye temperature is that of a Debye spectrum with the same mean frequency, and can lie far from the usual one, which rests on the sound waves.", "Wavevectors q are in the reciprocal axes of the conventional cell.", "The vibrations are calculated without spin–orbit coupling, which can shift them with such heavy atoms.", "The remaining notes are on the crystal's structure and ground state.", "Without spin–orbit coupling, the gap in r²SCAN+rVV10 of a compound of Pb, Bi or Po can be far wider than the real one, as it is in PbTe and Bi₂Te₃.", "With spin–orbit coupling a gap in r²SCAN+rVV10 is usually too narrow, so it needn't be nearer the real one than the gap without."], "values": {"has_imaginary_modes": false, "highest_frequency_cm-1": 151, "optical_frequencies_at_gamma_cm-1": [36, 36, 36, 42, 52, 52, 54, 58, 58, 71, 83, 83, 96, 96, 106, 106, 107, 112, 119, 119, 139], "highest_longitudinal_frequency_at_gamma_cm-1": 151, "frequencies_at_zone_boundary_cm-1": {"q = (0, 0, 3/2)": [16, 16, 30, 36, 37, 37, 39, 50, 50, 52, 56, 56, 68, 84, 84, 95, 95, 106, 106, 108, 109, 118, 118, 151], "q = (1/2, 0, 1/2)": [21, 24, 28, 37, 38, 38, 42, 45, 45, 49, 56, 57, 70, 86, 94, 94, 102, 105, 109, 110, 112, 123, 130, 136], "q = (0, 1/2, 1)": [21, 25, 28, 39, 40, 42, 44, 44, 45, 46, 54, 55, 68, 86, 94, 94, 101, 105, 108, 109, 111, 124, 133, 134]}, "dispersion_cm-1": {"(ζ, 0, 0)": {"ζ = 0": [0, 0, 0, 36, 36, 37, 42, 52, 53, 54, 58, 58, 71, 83, 96, 96, 101, 106, 107, 112, 119, 119, 135, 139], "ζ = 3/8*": [19, 20, 31, 35, 38, 40, 41, 44, 46, 48, 55, 58, 71, 85, 93, 94, 101, 107, 109, 110, 112, 124, 131, 135], "ζ = 3/4*": [20, 26, 31, 34, 37, 38, 39, 47, 49, 52, 54, 57, 73, 85, 93, 93, 97, 105, 108, 109, 109, 123, 125, 141], "ζ = 9/8*": [16, 20, 27, 35, 37, 38, 39, 49, 50, 53, 55, 57, 71, 84, 90, 94, 95, 106, 106, 108, 110, 119, 120, 148], "ζ = 3/2": [21, 25, 28, 39, 40, 42, 44, 44, 45, 46, 54, 55, 68, 86, 94, 94, 101, 105, 108, 109, 111, 124, 133, 134]}, "(ζ, ζ, 0)": {"ζ = 0": [0, 0, 0, 36, 36, 37, 42, 52, 53, 54, 58, 58, 71, 83, 96, 96, 101, 106, 107, 112, 119, 119, 135, 139], "ζ = 1/6*": [17, 18, 29, 33, 37, 39, 41, 46, 47, 51, 56, 57, 73, 86, 91, 94, 101, 107, 109, 111, 113, 123, 132, 137], "ζ = 1/4*": [23, 24, 31, 35, 38, 39, 41, 43, 48, 51, 55, 57, 76, 87, 88, 94, 102, 107, 108, 109, 111, 125, 129, 138], "ζ = 1/3*": [27, 28, 28, 35, 37, 39, 42, 42, 49, 51, 53, 57, 81, 85, 86, 93, 103, 104, 106, 108, 110, 124, 129, 138], "ζ = 1/2": [21, 25, 28, 39, 40, 42, 44, 44, 45, 46, 54, 55, 68, 86, 94, 94, 101, 105, 108, 109, 111, 124, 133, 134]}, "(0, 0, ζ)": {"ζ = 0": [0, 0, 0, 36, 36, 37, 42, 52, 52, 53, 58, 58, 71, 83, 83, 96, 96, 106, 106, 107, 112, 119, 119, 151], "ζ = 3/8*": [8, 8, 11, 36, 36, 36, 41, 52, 52, 54, 58, 58, 71, 83, 83, 95, 95, 106, 106, 107, 112, 119, 119, 151], "ζ = 3/4*": [13, 13, 21, 36, 37, 37, 40, 51, 51, 53, 58, 58, 70, 84, 84, 95, 95, 106, 106, 108, 111, 119, 119, 151], "ζ = 9/8*": [16, 16, 28, 36, 37, 37, 39, 50, 50, 52, 57, 57, 69, 84, 84, 95, 95, 106, 106, 108, 110, 118, 118, 151], "ζ = 3/2": [16, 16, 30, 36, 37, 37, 39, 50, 50, 52, 56, 56, 68, 84, 84, 95, 95, 106, 106, 108, 109, 118, 118, 151]}}, "density_of_states": {"bin_width_cm-1": 10, "percent_of_modes": [0, 2, 8, 13, 14, 12, 0, 4, 5, 9, 16, 4, 7, 5, 1, 0]}, "mean_frequency_cm-1": 73, "mean_frequency_by_element_cm-1": {"Bi": 75, "I": 72}, "debye_temperature_of_the_mean_frequency_K": 140, "widest_gap_cm-1": 10, "branch_groups": [{"branches": 12, "range_cm-1": [0, 58], "kinetic_energy_percent": {"I": 75, "Bi": 25}}, {"branches": 12, "range_cm-1": [68, 151], "kinetic_energy_percent": {"I": 75, "Bi": 25}}], "zero_point_energy_meV_per_atom": 13.5, "vibrational_free_energy_meV_per_atom": {"50 K": 10, "100 K": -1, "200 K": -40, "298 K": -91, "600 K": -293, "1000 K": -621}, "vibrational_entropy_J_per_K_mol_atoms": {"50 K": 14.8, "100 K": 28.8, "200 K": 45.1, "298 K": 54.8, "600 K": 72.1, "1000 K": 84.9}, "isochoric_heat_capacity_J_per_K_mol_atoms": {"50 K": 17.3, "100 K": 22.4, "200 K": 24.3, "298 K": 24.6, "600 K": 24.9, "1000 K": 24.9}, "isochoric_specific_heat_at_298_K_J_per_g_K": 0.167, "mean_on_site_force_constant_N_per_m": {"Bi": 90, "I": 48}, "rms_displacement_along_one_axis_at_298_K_Å": {"Bi": 0.147, "I": 0.165}, "rms_displacement_along_one_axis_at_0_K_Å": {"Bi": 0.04, "I": 0.05}, "rms_displacement_by_axis_at_298_K_Å": {"Bi": {"c": 0.155, "perpendicular to c": 0.143}, "I": {"c": 0.162, "perpendicular to c": 0.166}}}, "measured": ["The measured standard entropy is 56.17 J/(K·mol of atoms), at 298 K (quoted by van Hattem et al., Journal of Physical Chemistry C, 2023).", "A measured entropy includes any share of the spins and of the conduction electrons, and what expansion adds, which a value at a fixed volume leaves out.", "Measured: heat capacity 105.9 J/(mol K) (trigonal, D0_5 type, 298.15 K).", "Measured: heat capacity 105.6 J/(mol K), or 26.4 J/(K·mol of atoms) (298 K).", "Measured: heat capacity 26.4 J/(K·mol of atoms) (298 K).", "Measured: standard entropy 224.7 J/(mol K), or 56.17 J/(K·mol of atoms) (298.15 K, quoted from Cubicciotti).", "Measured: standard entropy 224.7 J/(mol K) (298.15 K, quoted from Cubicciotti).", "Measured: standard entropy 53.7 cal/(mol K) (AsI3 type, 298 K)."], "structure": {"cell": {"a": 7.55, "c": 20.871}, "sites": [["Bi", "6c", 0, 0, 0.1666], ["I", "18f", 0.0033, 0.3353, 0.9198]], "relaxed_in": "r²SCAN+rVV10", "starting_structure": "a measured one from the Crystallography Open Database"}, "ground_state": {"method": "r²SCAN+rVV10", "program": "dft", "energy_above_hull_meV_per_atom": 0, "magnetic_order": "none"}, "notes_on_the_results": {"notes": ["For the interpolation, each force constant, apart from the dipoles' part, which is summed by Ewald's method, is shared among its pair's periodic images, with weights that fall as the seventh power of their distance, and the shares are then adjusted to meet Born and Huang's conditions of rotational invariance and zero stress. That leaves the modes at the superlattice's own wavevectors as they were calculated.", "The zone's boundary is listed only where a wave doubles the cell. The softest mode there has 58% of its kinetic energy on I and 42% on Bi, and moves the atoms mostly perpendicular to c. Bi moves furthest.", "The dispersion's lines are in the reciprocal axes of the conventional cell, and run from Γ up to the wave that doubles the primitive cell. A point with * is interpolated, which is least sure for the lowest branches, and can make a real mode imaginary, or an imaginary one real. At ζ = 0 the longitudinal modes have their shift for that direction."]}, "run_times": {"this_property": ["r²SCAN+rVV10 single point, 11 runs (8 atoms, 4×4×4 k-mesh): 14 to 30 s each on 4 vCPUs (AMD EPYC), summing to 4.9 min.", "r²SCAN+rVV10 single point, 29 runs (16 atoms, 32 k-points): 13 to 22 s each on 16 vCPUs (AMD EPYC), summing to 8.2 min.", "r²SCAN DFPT permittivity and Born charges with their ground state (8 atoms, 4×4×4 k-mesh, further k-points of its own for the field's response): 15 s on 16 vCPUs (AMD EPYC).", "phonopy, phonon spectrum and thermal properties from given force constants (8 atoms): 2 s on 4 vCPUs (AMD EPYC).", "phonopy, phonon spectrum and thermal properties from given force constants (8 atoms): 13 s on 1 vCPU (Intel Xeon).", "phonopy, phonon density of states from given force constants (8 atoms): 5 s on 1 vCPU (Intel Xeon).", "phonopy, phonon dispersion from given force constants (8 atoms): 1 s on 1 vCPU (Intel Xeon).", "Together these used 2.6 vCPU-hours."]}}